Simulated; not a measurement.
{"formula": "Ag2ZnGeS4", "space_group": "I-4", "property": "refractive index and optical absorption", "method": {"name": "r²SCAN by independent particles, moved to HSE06's gap, without excitons, local fields, phonons or spin–orbit coupling", "program": "dft", "known_error": "In our tests on 54 crystals with direct gaps over 1.2 eV, it missed the refractive index measured below the gap by 3% on average, while Abbe numbers were about a quarter too high, and absorption near the edge was often only half the measured."}, "notes": ["The onsets share the error of HSE06's gap. In our tests on 80 compounds of Cu or Ag, HSE06 missed the measured gap by 0.35 eV on average, and was usually too narrow.", "The remaining notes are on the crystal's structure and ground state.", "r²SCAN puts Cu's and Ag's filled d levels too high, so such a compound's gap is typically 0.6 to 1.1 eV too narrow, and can close."], "values": {"refractive_index_at_long_wavelengths": 2.47, "electronic_permittivity": 6.1, "refractive_index_at_589_nm": 2.69, "birefringence_at_long_wavelengths": 0.049, "birefringence_at_589_nm": 0.005, "abbe_number": null, "onset_of_direct_absorption_at_1_per_μm_eV": 2.28, "onset_above_band_gap_eV": 0.11, "onset_of_direct_absorption_at_10_per_μm_eV": 3.19, "direct_absorption_at_589_nm_per_μm": 0, "efficiency_of_an_ideal_solar_cell_0.5_μm_thick_by_direct_absorption_percent": 16.4}, "structure": {"cell": {"a": 5.744, "c": 10.411}, "sites": [["Ag", "2a", 0, 0, 0], ["Ag", "2c", 0, 0.5, 0.25], ["Zn", "2b", 0, 0, 0.5], ["Ge", "2d", 0, 0.5, 0.75], ["S", "8g", 0.2101, 0.2598, 0.6275]], "relaxed_in": "r²SCAN", "starting_structure": "a calculated one from the Materials Project"}, "ground_state": {"method": "r²SCAN", "program": "dft", "energy_above_hull_meV_per_atom": 0, "magnetic_order": "none"}, "notes_on_the_results": {"notes": ["Every transition is moved up by 0.71 eV, which makes the least direct gap 2.16 eV, as in HSE06. That is also its band gap.", "The transition across r²SCAN's least direct gap, at Γ, is allowed: its Kane energy 2|p|²/m is 2.0 eV, as a mean over polarisations (0.00 across c and 5.9 along c).", "Some polarisation reaches 1 per μm at 2.18 eV, and at 2.40 eV all of them do, a spread of 0.22 eV. By axis, it is first reached at 2.40 eV across c and 2.18 eV along c.", "Up to 9 eV, the mean ε₂, smoothed, has peaks of 4.7 at 3.5 eV, 7.5 at 5.8 eV and 8.5 at 8.0 eV.", "The mean index rises by 0.1975 from 656 to 486 nm, for an Abbe number of 8.6, which doesn't count, since the crystal absorbs at or near those wavelengths.", "Sunlight (AM1.5G) offers 11.3 mA/cm² above the band gap of 2.16 eV, of which a film 500 nm thick on a mirror, with no reflection at its front, absorbs 9.6. With only the radiative loss of a perfect absorber with that gap, a film's efficiency would be 16.4%."]}, "run_times": {"this_property": ["HSE06 single point with band energies (8 atoms, 5×5×5 k-mesh, bands at 2 k-points): 98 s on 16 vCPUs (AMD EPYC).", "r²SCAN single point with independent-particle optics, 2 runs (8 atoms, 5×5×5 k-mesh): 21 s (1 k-point for the optics, 13 empty bands) and 2.6 min (33 empty bands) on 4 vCPUs (AMD EPYC).", "Together these used 38 vCPU-minutes."]}}